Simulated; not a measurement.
{"formula": "Ca3Sn", "space_group": "P6_3/mmc", "property": "Bader charges", "method": {"name": "r²SCAN, with Bader's analysis of the density", "program": "our DFT code", "known_error": "In our tests on over 100 crystals, our DFT code's and VASP's mean charges of an element differed by 0.01 e in the median, and by about 0.3 e at most, in perchlorates, where our DFT code's match a calculation with all the electrons."}, "notes": ["A Bader charge is not an oxidation state: in a salt it's usually smaller, and in an alloy it also counts how the atoms share the space.", "Our own script averages the atoms' charges, and gives any maximum of the density on a bond between two like atoms of a non-metal or metalloid to those atoms.", "Electrons between the atoms, as in an electride, count as an atom's unless the density has a maximum there.", "The values leave out spin–orbit coupling."], "structure": {"cell": {"a": 7.169, "c": 5.601}, "sites": [["Ca", "6h", 0.8275, 0.655, 0.25], ["Sn", "2c", "1/3", "2/3", 0.25]], "relaxed_in": "r²SCAN", "starting_structure": "a calculated one from the Alexandria database"}, "values": {"mean_charges_e": {"Ca": 1.15, "Sn": -2.71}, "mean_basin_volumes_Å3": {"Ca": 18.3, "Sn": 59.8}, "electrons_outside_the_atoms_per_formula_unit": 0.73}, "ground_state": {"method": "r²SCAN", "program": "our DFT code", "energy_above_hull_meV_per_atom": 50, "magnetic_order": "none"}, "notes_on_the_results": {"notes": ["The density has maxima away from the nuclei, whose 0.73 electrons per formula unit belong to no atom.", "The basins leave out 8% of the cell, where the density is under 0.001 electrons per bohr³ or belongs to no atom."]}, "run_times": {"this_property": ["Our DFT code, r²SCAN single point with Bader charges (8 atoms, 441 k-points): 30 s on 4 vCPUs (Intel Xeon)."]}}